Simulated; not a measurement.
{"material": "amorphous SiO₂/largely crystalline HfO₂ with an oxide layer of 75% Al and 25% Ho", "family": "dipole layers between amorphous silica and largely crystalline hafnia", "design": {"dopant": "Al", "codopant": "Ho", "share": 25}, "added_cations_1e14_per_cm2": {"Al": 5.44, "Ho": 1.81}, "method": "Learned potentials made this structure. NEP89 quenched the two films, and PET-MAD relaxed them, and then, with every mass set to 25 u, melted the middle of the stack at 5000 K, held it at 3200 K for 4.5 ps, cooled it to 1400 K in 9 ps and then to 100 K, and relaxed it. r²SCAN in our DFT code at 500 eV (PAW, Γ point, dipole correction) then relaxed it for up to 12 steps, towards 0.12 eV/Å. Atoms tagged 0 stayed where the potentials put them, and those tagged 2 moved as one body. The undoped stacks' and crystalline oxides' values were calculated beforehand in our DFT code, with the same PAW files. A threshold shift is the vacuum step of a blank, which is the same stack with a layer of HfO₂, less this stack's. The learned potential is poor for open 4f shells, so it melted Y in place of Ho, and only the DFT relaxation tells the two apart. There Ho is trivalent, with its 4f electrons held in the core, so their levels are left out of the gap.", "check_against_measurements": "This method missed its check: for six elements, differences between mean shifts were 0.32 V off, where 0.25 was allowed and predicting no change gives 0.44. That supports a large change's direction, and not its size. The other quantities are unchecked. Measured with Al alone, in other stacks: +40 mV for each 10¹⁴/cm² (Suarez-Segovia et al., IEEE Electron Device Letters), and +0.12 V for 0.56 nm of its oxide (Zheng et al., IEEE Transactions on Electron Devices, 2022). No measured shift was compared for Ho.", "limits": "There is no silicon channel, gate metal or fixed charge, and the layer was put at the interface by hand. The potentials have no explicit long-range electrostatics. PET-MAD's energies favour large dipoles more than r²SCAN's do, so it probably exaggerates differences between layers. The slab's free faces can set its gap. The melt's height is fixed by an assumed volume for each oxide, which the added thickness mostly repeats.", "note": "This is one small glass. Its step scatters from glass to glass by 0.6 to 1.2 V, depending on the layer, so only the mean of many is a prediction. A state's shares are as our DFT code divides it among the atoms, and another division would give other shares.", "caution": "Some of these results are doubtful; see the notes after them.", "zero_of_the_shifts": "The blank only adds HfO₂ to HfO₂, which should shift nothing, yet its vacuum step lies 0.26 ± 0.05 V from that of the stack with no layer, for an unknown cause. So the zero of these shifts is unsure by about that much, and those from the blank were mostly more negative than the measured ones.", "threshold_shift_of_all_cells_V": {"mean": 0.084, "standard_error": 0.072, "cells": 127, "mean_from_the_stack_with_no_layer": 0.348}, "r2SCAN": {"vacuum_step_hafnia_less_silica_eV": -2.203, "slab_gap_eV": 4.161, "highest_filled_state_shares": {"Si": 0.02, "O": 0.95, "Hf": 0.01, "Al": 0.01, "Ho": 0.0}, "lowest_empty_state_shares": {"Si": 0.0, "O": 0.41, "Hf": 0.59, "Al": 0.0, "Ho": 0.0}, "threshold_shift_V": 0.121, "largest_force_left_eV_per_angstrom": 0.085, "dopants": {"Al": {"effective_coordination_number": 3.85, "oxygen_bond_angstrom": 1.788, "share_of_its_oxygens_on_Si": 0.24, "share_of_its_oxygens_on_Hf": 0.76}, "Ho": {"effective_coordination_number": 5.34, "oxygen_bond_angstrom": 2.31, "share_of_its_oxygens_on_Si": 0.5, "share_of_its_oxygens_on_Hf": 0.67}}, "Si_O_Si_bridges": 43, "oxygens_on_one_Si": 10, "O_O_bonds": 0}, "structure_from_the_learned_potentials": {"cell_angstrom": [10.5, 10.5, 29.0], "elements": "Si Si Si O O Si O Si O O O O O Si O Si O Si O O O Si O O Si O O O O O Si Si Si O Si Si O Si O O O O Si O Si O O O O O Si Si O O O Si Si O O O Si O O Si O O O O O O O O Hf O O O Hf O O O O O O O O O O O Hf Hf O O O O Hf O Hf Hf Hf Hf Hf O O O O Hf O Hf O Hf Hf O O O O Hf O O Hf O Hf Hf Hf O O Hf Hf O Hf Hf O O O O Hf O O O O O O O O O O Al Ho O O Al Ho O O Al O Al O Al Al O O O O O", "tags": "10000010011110101010001000001111110011000001101000111111111011110110100012221221221222211111122111212121121212221121112221122111221221211122122111111111111111111111", "positions_angstrom": [[4.398, 6.221, 12.0], [4.351, 6.326, 8.963], [2.448, 8.462, 8.114], [2.838, 4.144, 6.274], [7.627, 9.33, 5.416], [5.653, 1.527, 7.863], [5.151, 0.775, 9.178], [7.677, 0.293, 6.111], [6.146, 0.677, 6.544], [2.102, 2.378, 15.32], [8.035, 7.289, 12.529], [3.889, 6.371, 10.483], [4.053, 7.642, 12.737], [7.079, 5.138, 6.216], [7.736, 9.672, 11.287], [1.261, 4.443, 6.524], [2.179, 4.224, 10.533], [0.442, 7.311, 6.465], [4.69, 9.252, 10.773], [1.574, 8.473, 6.731], [0.241, 3.421, 5.723], [9.214, 2.897, 6.039], [8.459, 4.713, 12.234], [8.537, 1.519, 5.38], [8.112, 7.9, 6.046], [5.745, 7.101, 8.804], [7.882, 7.853, 7.667], [10.353, 6.924, 7.916], [10.186, 3.555, 10.384], [10.199, 10.374, 11.822], [0.132, 7.49, 9.42], [9.163, 10.035, 10.624], [7.598, 5.962, 11.716], [0.341, 6.098, 10.219], [7.291, 6.694, 8.656], [4.309, 4.074, 6.952], [6.094, 9.036, 13.113], [7.632, 8.843, 12.685], [3.362, 9.729, 8.462], [4.557, 2.524, 7.265], [8.149, 4.062, 5.655], [8.451, 0.153, 7.528], [8.473, 1.536, 8.397], [9.593, 8.634, 9.908], [4.016, 10.345, 9.786], [7.405, 5.312, 7.808], [1.503, 8.349, 9.415], [3.285, 7.091, 8.028], [7.002, 2.208, 8.467], [9.685, 7.836, 5.612], [4.677, 9.102, 12.39], [2.409, 4.023, 12.137], [7.867, 6.348, 10.125], [3.45, 5.135, 12.73], [9.76, 2.195, 13.181], [0.014, 0.732, 13.146], [2.977, 1.062, 12.24], [9.038, 0.923, 9.792], [1.629, 0.819, 13.05], [4.376, 4.826, 8.387], [2.788, 3.67, 16.0], [5.972, 5.803, 11.972], [0.952, 4.102, 12.864], [0.77, 4.554, 9.755], [0.984, 4.418, 8.143], [2.948, 0.685, 10.664], [3.274, 2.637, 12.37], [9.368, 2.627, 7.637], [0.02, 0.188, 14.694], [7.318, 6.586, 5.482], [1.026, 5.926, 5.886], [5.529, 4.662, 6.027], [1.323, 9.956, 19.478], [3.768, 6.457, 21.798], [6.255, 1.211, 23.557], [3.768, 9.956, 21.799], [6.638, 2.958, 19.548], [6.298, 6.457, 21.6], [1.051, 6.453, 21.621], [5.331, 9.886, 17.985], [6.254, 4.708, 23.554], [3.456, 1.203, 23.618], [5.196, 1.105, 19.908], [8.695, 8.205, 23.62], [1.01, 4.704, 23.577], [6.255, 8.214, 23.55], [9.025, 2.95, 21.805], [7.612, 4.771, 20.042], [6.657, 9.978, 19.507], [3.829, 8.107, 18.273], [7.666, 8.154, 19.688], [8.61, 9.443, 13.771], [4.166, 4.66, 16.068], [6.297, 9.964, 21.596], [2.307, 6.454, 23.2], [8.981, 1.446, 16.222], [9.262, 8.223, 18.4], [9.226, 1.344, 18.204], [10.142, 1.202, 22.1], [8.697, 9.966, 15.665], [7.548, 9.955, 23.185], [2.33, 8.003, 19.671], [1.052, 9.955, 21.619], [2.49, 1.321, 19.463], [4.053, 0.548, 16.14], [2.307, 2.953, 23.2], [9.173, 7.937, 16.311], [10.14, 4.702, 22.103], [10.342, 4.588, 19.909], [7.548, 6.455, 23.187], [2.307, 9.954, 23.201], [9.024, 9.953, 21.803], [10.341, 8.525, 20.033], [2.822, 6.425, 17.597], [6.3, 2.953, 21.597], [1.281, 2.995, 19.416], [10.486, 1.231, 19.923], [7.708, 1.216, 19.662], [7.548, 2.951, 23.186], [3.455, 8.204, 23.617], [4.886, 4.707, 22.081], [3.97, 4.732, 18.329], [6.571, 6.44, 19.557], [1.052, 2.948, 21.618], [3.77, 2.956, 21.801], [0.946, 6.539, 16.411], [4.058, 1.202, 18.153], [1.554, 8.183, 15.637], [4.885, 8.208, 22.079], [4.888, 1.206, 22.08], [2.359, 4.826, 19.604], [1.011, 8.206, 23.577], [8.694, 4.701, 23.618], [5.129, 4.761, 19.973], [10.141, 8.204, 22.102], [5.249, 2.948, 18.103], [2.772, 9.839, 17.961], [8.154, 9.94, 17.96], [1.012, 1.206, 23.577], [8.698, 1.201, 23.619], [1.62, 4.758, 15.768], [9.025, 6.454, 21.808], [3.454, 4.706, 23.615], [0.305, 6.694, 18.317], [5.331, 6.307, 17.91], [8.936, 4.726, 18.861], [1.939, 10.28, 15.745], [4.581, 8.079, 16.173], [8.249, 3.222, 18.24], [5.265, 9.748, 16.151], [10.401, 3.143, 15.419], [6.749, 6.202, 15.496], [9.691, 5.311, 15.874], [5.159, 6.344, 16.075], [3.942, 10.44, 12.979], [9.866, 3.672, 12.087], [2.844, 3.126, 17.617], [8.302, 6.336, 16.172], [1.424, 6.415, 19.745], [6.797, 10.071, 15.563], [0.138, 10.017, 17.795], [5.115, 8.102, 19.896], [0.25, 2.748, 17.739], [8.22, 6.211, 18.053]]}, "structure_after_r2SCAN": {"cell_angstrom": [10.5, 10.5, 29.0], "elements": "Si Si Si O O Si O Si O O O O O Si O Si O Si O O O Si O O Si O O O O O Si Si Si O Si Si O Si O O O O Si O Si O O O O O Si Si O O O Si Si O O O Si O O Si O O O O O O O O Hf O O O Hf O O O O O O O O O O O Hf Hf O O O O Hf O Hf Hf Hf Hf Hf O O O O Hf O Hf O Hf Hf O O O O Hf O O Hf O Hf Hf Hf O O Hf Hf O Hf Hf O O O O Hf O O O O O O O O O O Al Ho O O Al Ho O O Al O Al O Al Al O O O O O", "tags": "10000010011110101010001000001111110011000001101000111111111011110110100012221221221222211111122111212121121212221121112221122111221221211122122111111111111111111111", "positions_angstrom": [[4.337, 6.256, 12.009], [4.351, 6.326, 8.963], [2.448, 8.462, 8.114], [2.838, 4.144, 6.274], [7.627, 9.33, 5.416], [5.653, 1.527, 7.863], [5.108, 0.806, 9.192], [7.677, 0.293, 6.111], [6.146, 0.677, 6.544], [1.784, 2.927, 15.24], [7.99, 7.43, 12.561], [3.867, 6.384, 10.482], [3.936, 7.658, 12.77], [7.079, 5.138, 6.216], [7.67, 9.718, 11.222], [1.261, 4.443, 6.524], [2.129, 4.214, 10.52], [0.442, 7.311, 6.465], [4.567, 9.284, 10.798], [1.574, 8.473, 6.731], [0.241, 3.421, 5.723], [9.214, 2.897, 6.039], [8.412, 4.858, 12.285], [8.537, 1.519, 5.38], [8.112, 7.9, 6.046], [5.745, 7.101, 8.804], [7.882, 7.853, 7.667], [10.353, 6.924, 7.916], [10.095, 3.626, 10.318], [10.114, 10.436, 11.856], [0.128, 7.511, 9.419], [9.132, 10.058, 10.619], [7.548, 6.097, 11.745], [0.336, 6.124, 10.223], [7.291, 6.694, 8.656], [4.309, 4.074, 6.952], [5.973, 9.092, 13.071], [7.516, 8.974, 12.658], [3.362, 9.729, 8.462], [4.557, 2.524, 7.265], [8.149, 4.062, 5.655], [8.451, 0.153, 7.528], [8.473, 1.536, 8.397], [9.6, 8.658, 9.933], [3.947, 10.392, 9.793], [7.405, 5.312, 7.808], [1.504, 8.356, 9.413], [3.285, 7.091, 8.028], [7.002, 2.208, 8.467], [9.685, 7.836, 5.612], [4.536, 9.128, 12.406], [2.322, 4.065, 12.128], [7.843, 6.409, 10.15], [3.403, 5.142, 12.716], [9.627, 2.359, 13.051], [-0.148, 0.903, 13.122], [2.838, 1.079, 12.269], [9.055, 0.942, 9.783], [1.502, 0.868, 13.153], [4.376, 4.826, 8.387], [2.487, 4.236, 15.882], [5.928, 5.919, 12.015], [0.846, 4.243, 12.801], [0.737, 4.584, 9.732], [0.984, 4.418, 8.143], [2.851, 0.708, 10.685], [3.121, 2.652, 12.409], [9.368, 2.627, 7.637], [-0.272, 0.522, 14.7], [7.318, 6.586, 5.482], [1.026, 5.926, 5.886], [5.529, 4.662, 6.027], [1.002, 10.562, 19.37], [3.442, 7.076, 21.688], [5.929, 1.83, 23.447], [3.442, 10.576, 21.689], [6.312, 3.56, 19.436], [5.971, 7.077, 21.49], [0.724, 7.072, 21.511], [5.029, 10.494, 17.847], [5.928, 5.328, 23.444], [3.129, 1.822, 23.507], [4.863, 1.699, 19.799], [8.369, 8.824, 23.51], [0.683, 5.323, 23.467], [5.929, 8.833, 23.44], [8.698, 3.569, 21.695], [7.29, 5.371, 19.937], [6.328, 10.572, 19.382], [3.513, 8.706, 18.158], [7.348, 8.76, 19.585], [8.375, 9.715, 13.759], [3.854, 5.242, 15.963], [5.971, 10.583, 21.486], [1.98, 7.073, 23.09], [8.724, 2.012, 16.083], [8.948, 8.814, 18.307], [8.898, 1.952, 18.072], [9.816, 1.821, 21.99], [8.346, 10.503, 15.571], [7.222, 10.574, 23.075], [2.021, 8.6, 19.565], [0.725, 10.574, 21.509], [2.161, 1.928, 19.348], [3.724, 1.145, 16.041], [1.98, 3.572, 23.09], [8.848, 8.494, 16.238], [9.813, 5.321, 21.993], [10.001, 5.176, 19.803], [7.221, 7.074, 23.077], [1.98, 10.574, 23.091], [8.698, 10.572, 21.693], [10.025, 9.127, 19.936], [2.512, 7.012, 17.49], [5.973, 3.572, 21.487], [0.947, 3.6, 19.294], [10.148, 1.851, 19.806], [7.374, 1.812, 19.53], [7.221, 3.57, 23.076], [3.129, 8.823, 23.506], [4.56, 5.326, 21.971], [3.644, 5.334, 18.221], [6.253, 7.041, 19.444], [0.726, 3.568, 21.508], [3.444, 3.575, 21.691], [0.65, 7.077, 16.323], [3.729, 1.802, 18.035], [1.3, 8.688, 15.558], [4.559, 8.827, 21.969], [4.561, 1.826, 21.97], [2.026, 5.435, 19.494], [0.684, 8.825, 23.467], [8.367, 5.32, 23.508], [4.799, 5.38, 19.866], [9.814, 8.824, 21.992], [4.925, 3.546, 18.003], [2.461, 10.436, 17.874], [7.828, 10.53, 17.827], [0.685, 1.825, 23.467], [8.371, 1.82, 23.509], [1.313, 5.312, 15.629], [8.699, 7.073, 21.698], [3.128, 5.325, 23.505], [-0.006, 7.288, 18.232], [5.011, 6.906, 17.798], [8.608, 5.316, 18.744], [1.646, 10.764, 15.671], [4.277, 8.685, 16.062], [7.912, 3.817, 18.126], [4.945, 10.364, 16.004], [10.133, 3.678, 15.299], [6.443, 6.78, 15.418], [9.378, 5.835, 15.828], [4.842, 6.943, 15.958], [3.799, 10.462, 13.013], [9.774, 3.806, 12.001], [2.514, 3.732, 17.515], [8.003, 6.888, 16.077], [1.111, 7.027, 19.647], [6.456, 10.722, 15.379], [-0.17, 10.588, 17.71], [4.799, 8.727, 19.78], [-0.083, 3.359, 17.616], [7.893, 6.806, 17.965]]}, "notes_on_the_results": {"known_limit": "Where our DFT code holds a lanthanide's 4f shell in the core, it uses pslibrary's PAW files with an added f projector. That projector was set by agreement with VASP, so a repeat in VASP isn't wholly independent. "}, "run_times": ["melt and quench of 2 cells with the learned potential PET-MAD, 64 runs (164 atoms): 3,241 to 6,886 s each on 4 vCPUs (AMD EPYC, Intel Xeon).", "r²SCAN relaxation in our DFT code, 128 runs (164 atoms): 120 to 968 s each on 16 vCPUs (AMD EPYC, Intel Xeon).", "HSE06 single point in our DFT code, 4 runs (164 atoms): 566 to 756 s each on 16 vCPUs (AMD EPYC, Intel Xeon)."]}